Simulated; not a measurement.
{"material": "amorphous Al₆₄Si₂₅B₁₁ oxynitride with 39% N", "nominal_atomic_percent": {"Al": 27.12, "B": 4.66, "N": 22.47, "O": 35.15, "Si": 10.59}, "how_its_cells_were_made": "The learned potential PET-MAD-S 1.6 cooled 6 melts of about 99 atoms (starting temperature 3900 to 4400 K) at 110 to 120 K/ps, with its pressure corrected to DFT's, to 45% of their starting temperature, and then to 300 K in a few ps. VASP, in r²SCAN+rVV10 without spin, then relaxed each glass's atoms and volume at 0 K. Springs kept the hot anions from pairing. So fast a quench leaves more disorder than a real glass has, and the composition may really crystallise or unmix.", "cell": "Number 3 of 6. One cell's values scatter about the glass's.", "atoms_in_the_cell": {"Al": 27, "B": 5, "N": 22, "O": 35, "Si": 10}, "structure": {"method": "A learned potential's quench, last relaxed in r²SCAN+rVV10 by our DFT code.", "cubic_cell_side_angstrom": 10.394, "positions_angstrom": {"Al": [[9.45, 2.17, 0.52], [8.4, 3.38, 5.47], [1.73, 9.0, 3.67], [0.7, 10.36, 9.56], [1.6, 7.03, 0.96], [6.31, 5.36, 1.6], [1.47, 6.04, 3.69], [7.4, 6.35, 6.46], [8.33, 9.62, 0.21], [2.85, 2.04, 0.27], [8.64, 5.98, 3.66], [3.04, 3.98, 5.64], [9.93, 7.85, 5.6], [2.13, 4.2, 8.3], [9.37, 0.51, 6.99], [5.67, 2.55, 6.61], [6.1, 4.27, 4.61], [5.26, 3.54, 9.56], [6.65, 0.31, 2.62], [5.25, 0.28, 0.11], [4.66, 5.46, 7.42], [4.23, 2.89, 2.83], [9.37, 8.14, 8.22], [9.22, 5.23, 0.6], [3.95, 5.91, 2.98], [1.57, 4.33, 1.02], [2.55, 6.92, 6.21]], "B": [[7.1, 8.27, 4.4], [7.0, 5.47, 9.19], [4.04, 0.25, 2.66], [5.21, 7.97, 6.07], [1.82, 8.09, 8.89]], "N": [[2.18, 0.38, 0.17], [8.61, 7.91, 4.13], [5.06, 1.27, 2.68], [7.62, 5.17, 4.98], [6.39, 5.8, 7.91], [0.52, 8.61, 9.12], [0.65, 2.11, 3.54], [2.84, 0.14, 3.42], [1.56, 8.52, 1.95], [10.16, 3.59, 1.38], [8.4, 0.42, 3.08], [10.31, 5.13, 3.73], [8.77, 3.74, 7.25], [8.47, 5.57, 9.37], [6.36, 8.98, 3.33], [5.24, 4.46, 2.99], [1.3, 7.56, 4.9], [6.24, 4.83, 10.31], [4.28, 9.54, 1.54], [6.55, 7.81, 5.61], [2.39, 5.73, 2.0], [9.22, 6.67, 6.97]], "O": [[8.8, 2.93, 3.71], [3.96, 4.35, 8.68], [8.04, 1.13, 7.85], [4.7, 1.22, 6.7], [2.36, 7.64, 7.77], [2.83, 3.0, 1.75], [4.61, 2.0, 10.26], [5.1, 10.0, 8.93], [9.31, 1.5, 5.56], [6.87, 0.12, 0.79], [4.84, 4.09, 6.03], [2.25, 2.83, 7.03], [8.06, 5.63, 1.99], [2.67, 8.01, 10.12], [0.06, 9.87, 3.85], [0.57, 4.94, 8.29], [0.47, 5.85, 0.43], [3.18, 2.68, 4.4], [4.4, 6.85, 6.24], [2.68, 5.24, 6.88], [2.8, 0.17, 7.85], [8.98, 8.66, 1.53], [2.91, 5.32, 4.46], [5.34, 6.83, 1.85], [1.9, 3.33, 9.88], [1.64, 0.79, 5.6], [8.29, 2.79, 9.88], [9.59, 9.22, 6.68], [6.3, 2.89, 8.22], [6.74, 2.69, 5.26], [0.46, 1.0, 7.99], [3.89, 7.65, 3.59], [8.11, 8.83, 9.13], [9.67, 0.51, 0.1], [4.6, 9.13, 6.42]], "Si": [[2.09, 1.45, 4.17], [2.61, 9.32, 0.91], [9.11, 9.22, 3.02], [9.59, 1.24, 3.97], [5.03, 8.27, 2.59], [4.39, 10.28, 7.53], [10.2, 3.57, 3.09], [7.97, 2.67, 8.31], [1.85, 1.24, 7.12], [9.43, 5.21, 7.97]]}}, "density": {"method": "The volume that VASP's r²SCAN+rVV10 gave after the learned potential's quench.", "known_error": "It was 4% from the measured density (root mean square) in 45 oxide glasses and dense films.", "g_per_cm3": 2.86}, "thermal_conductivity": {"method": "Calculated by the harmonic theory of Allen and Feldman, in r²SCAN+rVV10 without spin, by our plane-wave PAW DFT code. That relaxed the cell's atoms again at its volume, to 0.003 eV/Å, and found its force constants by perturbation theory, at 500 eV and Γ. They were interpolated to 4×4×4 wavevectors, with the long-ranged forces of the Born charges. A mode's diffusivity sums its couplings to the others by the heat flux, and we gave that sum's delta function a Gaussian's standard deviation of 1.7 meV, which is four spacings of the lower half of the modes. The modes have Bose–Einstein statistics, and the structure is frozen at every temperature. Anharmonicity, the long free paths of sound waves, any electrons' heat and a film's interfaces are left out.", "known_error": "It usually reads low, and it failed its check on films. For about 55 bulk oxide glasses at room temperature, it gave a median 0.8 of the measured value, and 0.65 to 1.1 for eight in ten. About a quarter of those were measured as diffusivities, which we multiplied by our own heat capacities. For 19 oxide and nitride films the median was 0.8 too, but that range was 0.5 to 1.6, and it predicted the changes between one laboratory's films no better than assuming none. In–Zn and In–Ga–Zn oxides read 0.45 to 0.75, and no oxide of Hf or Zr could be checked. Other temperatures are nearly unchecked, and the cold values can be much lower still, as Si₃N₄'s was at 100 K.", "cautions": ["Some of these results are doubtful; see the notes after them."], "at_300_k_w_per_m_k": 1.26, "along_x_y_and_z_at_300_k_w_per_m_k": [1.27, 1.28, 1.23], "by_temperature_w_per_m_k": {"100 K": 0.498, "150 K": 0.779, "200 K": 0.991, "250 K": 1.15, "300 K": 1.26, "400 K": 1.41, "500 K": 1.5, "600 K": 1.56}, "notes_on_the_results": {"cautions": ["In this cell, halving or doubling the Gaussian changes the value at 100 K by 11%."]}}, "dielectric_response": {"method": "Perturbation theory in r²SCAN+rVV10 by our DFT code, on a shifted 2×2×2 mesh, with the ions' part from the harmonic modes at Γ. One soft mode can dominate that part in a cell.", "known_error": "These weren't themselves checked against measurements. In 356 oxide cells both constants were a median 2% above those of a method in VASP, whose static constant erred by about 25% against measured oxides. That one was 1.6 to 1.8 times too high for five of nine films with much La or Zr, and only 0.4 to 0.6 of the four highest measured constants, those of Nb₂O₅, SrTa₂O₆, LaLuO₃ and a bismuth borate.", "electronic_dielectric_constant": 3.17, "static_dielectric_constant": 7.67, "mean_born_charges_e": {"Al": 2.71, "B": 2.04, "N": -2.21, "O": -1.89, "Si": 3.15}}, "run_times": ["r²SCAN+rVV10 relaxation, perturbation theory with a field and Allen–Feldman sums in our DFT code (99 atoms): 319 s on 16 vCPUs (AMD EPYC)."]}